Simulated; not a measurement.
{"formula": "LaHfN2", "space_group": "R-3m", "property": "plasma frequency and Fermi velocity", "method": {"name": "r²SCAN", "program": "The DFT code and BoltzTraP2 26.3.1", "known_error": "In our tests on 28 metals, its plasma frequencies missed the measured ones by 13% in the median and were mostly too high, most of all in the magnets Fe and FeSn, at 1.7 and 2.6 times the measured."}, "notes": ["BoltzTraP2 interpolated the bands from 396 irreducible k-points. The sums over the Fermi surface are at 300 K, without spin–orbit coupling. The plasma frequency is Drude's, unscreened. All electrons are taken to have one mean free path λ, which isn't calculated. Correlations that make electrons heavier are left out."], "structure": {"cell": {"a": 3.343, "c": 17.75}, "sites": [["La", "3a", 0, 0, 0], ["Hf", "3b", 0, 0, 0.5], ["N", "6c", 0, 0, 0.2332]], "relaxed_in": "r²SCAN", "starting_structure": "a calculated one, made by putting other elements into a structure from the Materials Project or the Crystallography Open Database and relaxing it with the learned potential PET-OMat"}, "values": {"plasma_frequency_eV": 5.29, "rms_fermi_velocity_1e5_m_per_s": 7.57, "resistivity_times_mean_free_path_1e-16_ohm_m2": 13.8, "lowest_plasma_frequency_eV": 4.56, "highest_plasma_frequency_eV": 5.62, "resistivity_times_mean_free_path_along_best_axis_1e-16_ohm_m2": 12.4, "resistivity_times_mean_free_path_along_worst_axis_1e-16_ohm_m2": 17.7}, "ground_state": {"method": "r²SCAN", "program": "dft", "energy_above_hull_meV_per_atom": 0, "magnetic_order": "none"}, "notes_on_the_results": {"notes": ["The plasma frequency is 5.62 eV in the ab plane and 4.56 along c, with a root mean square of 5.29. On their own k-mesh, these sums have 0.27 states per eV and atom at the Fermi level.", "The resistivity times λ is 12.4 × 10⁻¹⁶ Ω m² in the ab plane and 17.7 along c, with a harmonic mean of 13.8."]}, "run_times": {"this_property": ["r²SCAN single point with band energies, 3 runs (4 atoms, 864 k-points): from 6 s (bands at 144 k-points) to 11 s (bands at 320 k-points) on 4 vCPUs (AMD EPYC), summing to 25 s.", "BoltzTraP2, band interpolation and Boltzmann transport, 2 runs (4 atoms): 8 s (2 bands, 396 irreducible k-points) and 9 s (1 band, 144 irreducible k-points) on 4 vCPUs (AMD EPYC).", "Together these used 2.8 vCPU-minutes."]}}